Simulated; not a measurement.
{"subject": "A step of wet etching: the Al–N bond of [Al(OH)₃–NH₂]⁻, attacked in water by HF with H₃O⁺, with 3 further water molecules", "context": "The cluster is a free molecule that stands for one site of AlN in an alkali, with no lattice to hold it. A metal starts with at most four neighbours here, fewer than it has in many solids, and so may react far more easily than its film. Its levels include its uptake of water, which is taken to be fast, so they aren't like for like with a nonmetal's. It can take up only the case's own few waters, which it shares with any second metal, so it may still have too few. The etchant is met in acidified HF. Clusters and etchants are crossed systematically, so this needn't be a workable etch, and one step's rate isn't a film's etch rate.", "cluster_smiles": "[OH][Al-:1]([OH])([OH])[NH2:2]", "etchant_smiles": "[FH:3].[OH3+]", "numbered_atoms": "1 is the centre, 2 leaves it, and 3 or an atom like it attacks. Protons on N, O, S and halogens are free to move, so the names are of the starting forms.", "total_charge": 0, "method": {"search": "A learned potential (OrbMol-v2), with a correction for the solvent that we fitted to DFT, searched at random for the complexes, intermediates and saddles, with protons passing directly or by way of the other molecules. It kept only paths on which the named etchant breaks the named bond, though a water may bind the centre too, and which leave the cluster's other bonds whole. So an attack by another of the molecules, on another bond or on a capping group may be faster. Most of that search ran on a quicker network that we taught to copy the potential, which then refined the lowest. A second search tried more of the waters on each metal, and other ways of sharing them and their protons, at the minima and saddles of the likelier paths, and a third did so again at those that then seemed to decide the barrier. DFT converged those that seemed clearly lower, and ωB97M-V chose among them. B3LYP-D4 binds each of a metal's ligands about 10 kJ/mol more weakly than ωB97M-V. That, and its liking for H₃O⁺, were then allowed for in choosing those forms, the paths and the side wells. All structures are closed shells, so no path by way of radicals, or of the solid's own electrons and holes, was searched.", "structures_and_vibrations": "B3LYP-D4 in PySCF, in a C-PCM continuum of water with SMD's radii (but at least 2 Å for metals), then converged the lowest candidates, followed each saddle downhill to both its ends by relaxations in short steps, and gave the vibrations, by differences of its forces. Its basis is def2-SVP on H to F, and def2-TZVP on heavier atoms without the main groups' f functions, with diffuse functions on N, chalcogens and halogens. Every structure, vibration and energy here is from DFT or beyond. ", "energies": "Final energies are single points by PySCF, in the def2-TZVPD basis with density fitting, in SMD's continuum of water at 25 °C, with SMD18's radii for Br and I and at least 2 Å for each metal. Elements past Kr have def2's scalar-relativistic core potentials, and there is no other relativity, no spin–orbit coupling and no counterpoise correction. The second continuum is C-PCM, with 1.2 times the van der Waals radii (1.32 Å for H, and at least 2.4 Å for metals) and no surface tensions. The values in a vacuum are on the same structures. There most ions with two or more negative charges don't bind their last electrons, which only the basis holds in. CCSD(T) is a composite estimate of its basis limit in a vacuum, with ωB97M-V's solvation energy added: Hartree–Fock in quadruple zeta, MP2's correlation extrapolated from triple and quadruple zeta (both by PySCF), and Psi4's DLPNO-CCSD(T) less its local MP2 in triple zeta, with its normal cut-offs, but for a tight one on pairs and looser ones on triples. The bases are jun-cc-pV(n+d)Z for H, B to F and Al to Cl, cc-pwCVnZ for the d block, and aug-cc-pwCVnZ less its highest diffuse shell for the heavier p block, with core potentials from Cu on. The d block's outer cores and the heavier p block's d shells are correlated, and other cores are frozen. On 14 small reactions of ours, the local approximation was 0.014 eV (0.6% of their mean size) from canonical CCSD(T) on average, and at most 0.04 eV (3%), and bound every complex a little too weakly.", "charges_and_bond_orders": "Charges, Wiberg's bond orders (both in intrinsic atomic orbitals) and frontier levels are ωB97M-V's in SMD. Atoms are numbered by their lines in that point's own structure, and angles are in degrees.", "free_energies": "A free energy adds to each method's energy the zero-point and thermal terms of a rigid rotor and harmonic oscillator, with Grimme's free-rotor entropy for soft modes, at 1 mol/L. Each state is the lowest arrangement that was found for it, with no symmetry number or entropy of conformers, so values are for one bond. Changes of conformer and of hydrogen bonds, the moves of protons away from an intermediate's centre or within the reactants' and products' complexes, and a metal's uptake of water are all taken to be fast.", "barriers_and_rates": "The barrier is the largest rise in free energy along the path, from the separate reactants, their complex, or any intermediate that is reached before that rise's top. B3LYP-D4, with estimated thermal terms, judges which minima off the path are so reached. But where such a minimum seemed deep enough to raise the barrier, and its way in lay within about 30 kJ/mol of that top, ωB97M-V at 25 °C settles it for all methods. Every method's barrier is along the path that is lowest by ωB97M-V, which needn't be its own lowest. Rates are Eyring's, with no tunnelling or recrossing. The continuum is that of pure water at 25 °C at every temperature, which is a rough stand-in for a hot or concentrated bath, and its own entropy is counted in the energy. Bringing molecules together costs a gas's entropy here, so a barrier from the separate reactants probably grows too fast with temperature, by roughly 15 kJ/mol in 100 K, and these rates give no reliable activation energy."}, "known_errors": "These calculations missed their check against measurements, in every method. On 31 measured rates of molecules in water, ωB97M-V's barriers are 13 kJ/mol (17%) off on average, which is over a hundredfold in rate. It orders 49 of 53 clearly different pairs of molecules' rates rightly, but its differences are about as far off as the measured ones are large. Against 19 etch rates of Si, Ge and their compounds, each taken as one site's barrier, it's 27 kJ/mol (30%) off, and orders only 16 of 21 clear pairs rightly, so it doesn't predict selectivities. Its 22 activation energies are 30 kJ/mol (51%) too low on average. No molecule tested an oxidation, fluoride's attack on Si, or any bond of Si or Ge but Si–O, and nothing tested HfO₂, ZrO₂, a low-k film or any III–V compound but AlN. For metals, ωB97M-V's barriers are 15 kJ/mol (29%) too low on average for eight exchanges on dissolved Al and Ga. Against nine etch rates of metals' oxides they are 44 (54%) too low, and order only 8 of 14 clear pairs rightly. In our own tests, three new searches in place of the one, with an earlier and less thorough way of following them up, moved 102 barriers by 4 kJ/mol (6%) on average, 13 of them by over 10, and by at most 26. Converging and vibrating the structures again in a triple-zeta basis on every atom moved 21 smaller cases' barriers by 1.2 kJ/mol (1.4%) on average, and by at most 4. The forces leave out the grid's response. Adding it, on a finer grid, moved 34 structures' free energies by 0.3 kJ/mol on average (0.4% of a typical barrier), and by at most 3.", "separate_reactants": {"about": "The zero of every level is the cluster alone at 1 mol/L, and the etchant together with its waters at 1 mol/L, each in the continuum. That leaves out the coming together of HF and H₃O⁺ from a dilute bath, whose free energy is +21 kJ/mol by ωB97M-V at 1 mol/L, from three waters round each. Its metal has taken up no more water there, so the other levels include any that it then binds.", "cluster": {"centre": "Al2", "centre's_charge": 1.45, "centre's_neighbours": [{"atoms": "Al2–N1", "group": "NH₂, which leaves", "length_ang": 1.832, "bond_order": 0.68, "charge": -1.14, "hydrogen_bonds_accepted": 0}, {"atoms": "Al2–O3", "group": "OH", "length_ang": 1.779, "bond_order": 0.58, "charge": -1.02, "hydrogen_bonds_accepted": 0, "angle_from_the_leaving_atom": 110}, {"atoms": "Al2–O4", "group": "OH", "length_ang": 1.782, "bond_order": 0.59, "charge": -1.02, "hydrogen_bonds_accepted": 0, "angle_from_the_leaving_atom": 108}, {"atoms": "Al2–O5", "group": "OH", "length_ang": 1.781, "bond_order": 0.58, "charge": -1.02, "hydrogen_bonds_accepted": 0, "angle_from_the_leaving_atom": 118}], "highest_filled_eV": -8.78, "lowest_empty_eV": 0.698}, "etchant_with_its_waters": {"molecules": "HF + H₃O⁺ + 3 H₂O", "highest_filled_eV": -12.274, "imaginary_modes_counted_as_real_per_cm": ["30i"]}}, "mechanism": "binding first: the metal takes a new group, beside its waters or in place of one, and the bond breaks afterwards", "lowest_path_found": [{"point": "the reactants' complex", "molecules": "AlH₉NO₄⁺ + F⁻ + 3 H₂O", "free_energy_at_25_C_kJ_per_mol": {"ωB97M-V": -131.8, "PBE0-D3(BJ)": -128.6, "r²SCAN-D4": -135.5, "LC-ωPBE-D3(BJ)": -131.6, "CCSD(T)": -132.8, "ωB97M-V in C-PCM": -149.6}, "energy_without_thermal_terms_by_ωB97M-V_kJ_per_mol": -220.3, "centre": "Al2", "centre's_charge": 1.51, "centre's_neighbours": [{"atoms": "Al2–N5", "group": "NH₃, which leaves", "length_ang": 2.024, "bond_order": 0.36, "charge": -0.8, "hydrogen_bonds_accepted": 0}, {"atoms": "Al2–O1", "group": "OH", "length_ang": 1.78, "bond_order": 0.57, "charge": -0.94, "hydrogen_bonds_accepted": 1, "angle_from_the_leaving_atom": 90}, {"atoms": "Al2–O3", "group": "OH₂", "length_ang": 2.002, "bond_order": 0.34, "charge": -0.73, "hydrogen_bonds_accepted": 0, "angle_from_the_leaving_atom": 175}, {"atoms": "Al2–O4", "group": "OH", "length_ang": 1.759, "bond_order": 0.65, "charge": -0.99, "hydrogen_bonds_accepted": 0, "angle_from_the_leaving_atom": 90}, {"atoms": "Al2–O8", "group": "OH₂", "length_ang": 1.876, "bond_order": 0.41, "charge": -0.76, "hydrogen_bonds_accepted": 0, "angle_from_the_leaving_atom": 89}]}, {"point": "saddle 1", "what": "Between the two ends of its descents, Al2–F6 forms, H16 moves from F6 to O8, H17 moves from O7 to O4 and H21 moves from O8 to O7.", "unstable_mode_per_cm": "81i", "that_mode_mostly_changes": ["Al2–F6"], "free_energy_at_25_C_kJ_per_mol": {"ωB97M-V": -112.6, "PBE0-D3(BJ)": -108.9, "r²SCAN-D4": -115.4, "LC-ωPBE-D3(BJ)": -108.8, "CCSD(T)": -111.9, "ωB97M-V in C-PCM": -134.6}, "energy_without_thermal_terms_by_ωB97M-V_kJ_per_mol": -187.7, "centre": "Al2", "centre's_charge": 1.5, "centre's_neighbours": [{"atoms": "Al2–N5", "group": "NH₃, which leaves", "length_ang": 1.977, "bond_order": 0.38, "charge": -0.81, "hydrogen_bonds_accepted": 0}, {"atoms": "Al2–O1", "group": "OH", "length_ang": 1.764, "bond_order": 0.59, "charge": -0.94, "hydrogen_bonds_accepted": 1, "angle_from_the_leaving_atom": 96}, {"atoms": "Al2–O3", "group": "OH", "length_ang": 1.748, "bond_order": 0.66, "charge": -0.98, "hydrogen_bonds_accepted": 0, "angle_from_the_leaving_atom": 97}, {"atoms": "Al2–O4", "group": "OH", "length_ang": 1.773, "bond_order": 0.56, "charge": -0.92, "hydrogen_bonds_accepted": 2, "angle_from_the_leaving_atom": 100}, {"atoms": "Al2–F6", "group": "FH", "length_ang": 2.512, "bond_order": 0.15, "charge": -0.54, "hydrogen_bonds_accepted": 0, "angle_from_the_leaving_atom": 174}], "other_changing_bonds": [{"atoms": "F6–H16", "length_ang": 1.039, "bond_order": 0.52}, {"atoms": "O8–H16", "length_ang": 1.358, "bond_order": 0.3}]}, {"point": "intermediate 1", "what": "an intermediate with the bond whole, and a new group other than water on the metal", "molecules": "AlH₇NO₃F + 4 H₂O", "free_energy_at_25_C_kJ_per_mol": {"ωB97M-V": -173.3, "PBE0-D3(BJ)": -168.0, "r²SCAN-D4": -173.5, "LC-ωPBE-D3(BJ)": -169.8, "CCSD(T)": -180.5, "ωB97M-V in C-PCM": -200.6}, "energy_without_thermal_terms_by_ωB97M-V_kJ_per_mol": -254.0, "centre": "Al2", "centre's_charge": 1.51, "centre's_neighbours": [{"atoms": "Al2–N5", "group": "NH₃, which leaves", "length_ang": 2.055, "bond_order": 0.34, "charge": -0.8, "hydrogen_bonds_accepted": 0}, {"atoms": "Al2–O1", "group": "OH", "length_ang": 1.805, "bond_order": 0.51, "charge": -0.9, "hydrogen_bonds_accepted": 2, "angle_from_the_leaving_atom": 93}, {"atoms": "Al2–O3", "group": "OH₂", "length_ang": 1.958, "bond_order": 0.36, "charge": -0.74, "hydrogen_bonds_accepted": 0, "angle_from_the_leaving_atom": 176}, {"atoms": "Al2–O4", "group": "OH", "length_ang": 1.775, "bond_order": 0.61, "charge": -1.0, "hydrogen_bonds_accepted": 0, "angle_from_the_leaving_atom": 88}, {"atoms": "Al2–F6", "group": "F", "length_ang": 1.74, "bond_order": 0.51, "charge": -0.68, "hydrogen_bonds_accepted": 0, "angle_from_the_leaving_atom": 89}]}, {"point": "saddle 2", "what": "Between the two ends of its descents, Al2–N5 breaks.", "unstable_mode_per_cm": "143i", "that_mode_mostly_changes": ["Al2–N5"], "free_energy_at_25_C_kJ_per_mol": {"ωB97M-V": -145.3, "PBE0-D3(BJ)": -143.1, "r²SCAN-D4": -145.0, "LC-ωPBE-D3(BJ)": -140.1, "CCSD(T)": -151.0, "ωB97M-V in C-PCM": -177.0}, "energy_without_thermal_terms_by_ωB97M-V_kJ_per_mol": -209.9, "centre": "Al2", "centre's_charge": 1.56, "centre's_neighbours": [{"atoms": "Al2–N5", "group": "NH₃, which leaves", "length_ang": 3.042, "bond_order": 0.1, "charge": -0.84, "hydrogen_bonds_accepted": 1}, {"atoms": "Al2–O1", "group": "OH", "length_ang": 1.751, "bond_order": 0.6, "charge": -0.94, "hydrogen_bonds_accepted": 1, "angle_from_the_leaving_atom": 81}, {"atoms": "Al2–O3", "group": "OH₂", "length_ang": 1.829, "bond_order": 0.44, "charge": -0.76, "hydrogen_bonds_accepted": 0, "angle_from_the_leaving_atom": 173}, {"atoms": "Al2–O4", "group": "OH", "length_ang": 1.753, "bond_order": 0.59, "charge": -0.95, "hydrogen_bonds_accepted": 1, "angle_from_the_leaving_atom": 71}, {"atoms": "Al2–F6", "group": "F", "length_ang": 1.71, "bond_order": 0.55, "charge": -0.66, "hydrogen_bonds_accepted": 0, "angle_from_the_leaving_atom": 80}]}, {"point": "the products' complex", "molecules": "AlH₃O₃F⁻ + NH₄⁺ + 4 H₂O", "free_energy_at_25_C_kJ_per_mol": {"ωB97M-V": -184.2, "PBE0-D3(BJ)": -185.5, "r²SCAN-D4": -186.8, "LC-ωPBE-D3(BJ)": -180.5, "CCSD(T)": -190.0, "ωB97M-V in C-PCM": -214.4}, "energy_without_thermal_terms_by_ωB97M-V_kJ_per_mol": -265.9, "centre": "Al2", "centre's_charge": 1.57, "centre's_neighbours": [{"atoms": "Al2–N5", "group": "NH₄, which leaves", "length_ang": 3.764, "bond_order": 0, "charge": -0.62, "hydrogen_bonds_accepted": 0}, {"atoms": "Al2–O1", "group": "OH", "length_ang": 1.761, "bond_order": 0.58, "charge": -0.95, "hydrogen_bonds_accepted": 1}, {"atoms": "Al2–O3", "group": "OH", "length_ang": 1.763, "bond_order": 0.58, "charge": -0.94, "hydrogen_bonds_accepted": 1}, {"atoms": "Al2–O4", "group": "OH", "length_ang": 1.774, "bond_order": 0.55, "charge": -0.92, "hydrogen_bonds_accepted": 2}, {"atoms": "Al2–F6", "group": "F", "length_ang": 1.716, "bond_order": 0.55, "charge": -0.67, "hydrogen_bonds_accepted": 0}]}], "barrier": {"at_25_C_kJ_per_mol": {"ωB97M-V": 28.0, "PBE0-D3(BJ)": 24.9, "r²SCAN-D4": 28.4, "LC-ωPBE-D3(BJ)": 29.6, "CCSD(T)": 29.4, "ωB97M-V in C-PCM": 23.6}, "range_over_the_methods_kJ_per_mol": 6.0, "that_range_as_percent_of_ωB97M-V's_barrier": 21, "by_ωB97M-V_it_runs": "from intermediate 1 to saddle 2", "its_parts_by_ωB97M-V_kJ_per_mol": {"energy_in_a_vacuum": 8.3, "the_continuum": 35.8, "zero_point_energy": -11.3, "thermal_enthalpy": 2.0, "minus_T_times_entropy": -6.8}, "the_same_rise_by_the_structures'_B3LYP-D4_kJ_per_mol": 24.7}, "rates": [{"celsius": 25, "barrier_by_ωB97M-V_kJ_per_mol": 28.0, "log10_of_the_rate_per_second_with_1_mol_per_L_of_etchant_with_its_parts_together": {"ωB97M-V": 7.9, "PBE0-D3(BJ)": 8.4, "r²SCAN-D4": 7.8, "LC-ωPBE-D3(BJ)": 7.6, "CCSD(T)": 7.6, "ωB97M-V in C-PCM": 8.7}}, {"celsius": 80, "barrier_by_ωB97M-V_kJ_per_mol": 27.2, "log10_of_the_rate_per_second_with_1_mol_per_L_of_etchant_with_its_parts_together": {"ωB97M-V": 8.8, "PBE0-D3(BJ)": 9.3, "r²SCAN-D4": 8.8, "LC-ωPBE-D3(BJ)": 8.6, "CCSD(T)": 8.6, "ωB97M-V in C-PCM": 9.5}}], "net_reaction": {"about": "That bond's reaction with the neutral reagent, between separate molecules in the continuum with no explicit water, each at 1 mol/L but for water, which is pure. Against eight measured equilibria, ωB97M-V's net reactions are 28 kJ/mol (109%) too favourable for the four in which HF replaces a borate's OH, and 6 (47%) off on average for the rest. Against the NBS tables (Wagman et al., J. Phys. Chem. Ref. Data 11, Suppl. 2, 1982), ωB97M-V in SMD hydrates a lone HF 14 kJ/mol (43%) too weakly, and a water 4 kJ/mol (16%) too strongly, which by itself makes the side with HF too high.", "smiles": "F + [NH2][Al-]([OH])([OH])[OH] >> N + [OH][Al-]([OH])([OH])[F]", "free_energy_at_25_C_kJ_per_mol": {"ωB97M-V": -139.9, "PBE0-D3(BJ)": -138.0, "r²SCAN-D4": -143.6, "LC-ωPBE-D3(BJ)": -140.1, "CCSD(T)": -140.2, "ωB97M-V in C-PCM": -143.7}, "energy_without_thermal_terms_by_ωB97M-V_kJ_per_mol": -142.2}, "starts_in_the_search": 9797, "series": ["[M(OH)₃–NH₂]⁻, in which what changes is the element M", "[Al(OH)₃–NH₂]⁻ with each etchant"], "structures_ang": {"the separate cluster": ["N -0.769 0.861 0.921", "Al 0.223 -0.254 -0.141", "O -0.283 -1.943 0.098", "O 0.084 0.302 -1.828", "O 1.969 -0.392 0.179", "H -0.775 1.870 0.774", "H -0.891 0.688 1.918", "H -1.234 -2.110 0.071", "H -0.803 0.553 -2.120", "H 2.479 0.426 0.128"], "the reactants' complex": ["O 1.052 -1.472 -0.309", "Al -0.600 -1.297 0.329", "O -1.363 -1.358 -1.521", "O -1.614 -2.608 0.919", "N 0.146 -1.045 2.193", "F -1.684 1.071 -2.000", "O 0.776 2.075 -2.408", "O -1.216 0.474 0.385", "O 0.494 2.163 1.450", "O 2.221 0.931 -0.231", "H 1.108 -1.725 -1.240", "H -2.171 -1.874 -1.667", "H -2.210 -3.069 0.317", "H 0.571 -1.915 2.525", "H -0.570 -0.795 2.883", "H 0.874 -0.327 2.256", "H -0.129 1.707 -2.271", "H -1.536 -0.428 -1.894", "H 1.312 1.702 -1.679", "H -0.636 1.164 0.837", "H -1.470 0.853 -0.524", "H 0.349 3.080 1.171", "H 1.241 1.830 0.890", "H 3.186 0.869 -0.171", "H 1.872 -0.006 -0.243"], "saddle 1": ["O -0.863 1.190 0.521", "Al 0.010 -0.047 1.425", "O 0.534 0.175 3.078", "O 0.917 -1.144 0.369", "N -1.573 -1.165 1.815", "F 1.915 1.557 1.098", "O 1.141 -0.129 -2.155", "O 2.263 2.054 -1.220", "O -1.643 0.178 -1.856", "O -1.114 -2.494 -1.065", "H -0.375 1.994 0.296", "H 1.309 0.734 3.217", "H 1.714 -1.565 0.718", "H -2.344 -0.635 2.234", "H -1.359 -1.930 2.463", "H 2.073 1.799 0.101", "H 1.138 -0.564 -1.262", "H -1.938 -1.605 0.962", "H 0.188 0.042 -2.309", "H 1.764 2.844 -1.483", "H 1.822 1.274 -1.685", "H -1.452 0.615 -0.981", "H -2.365 0.679 -2.262", "H -1.445 -1.654 -1.446", "H -0.315 -2.201 -0.575"], "intermediate 1": ["O 0.641 -0.070 -0.969", "Al -0.046 -1.420 0.013", "O -0.769 -0.159 1.324", "O -1.665 -2.060 -0.335", "N 0.721 -2.848 -1.249", "F 0.980 -2.041 1.273", "O 2.329 1.602 0.303", "O -2.595 1.590 0.438", "O 1.020 1.322 2.659", "O -1.002 1.921 -1.728", "H 1.108 -0.324 -1.777", "H -1.480 0.474 1.026", "H -2.400 -1.652 0.140", "H 0.345 -2.795 -2.201", "H 1.740 -2.809 -1.335", "H 1.568 0.810 3.273", "H 2.209 2.480 -0.090", "H 0.499 -3.788 -0.908", "H 1.709 1.003 -0.198", "H -3.427 1.177 0.164", "H -2.109 1.789 -0.405", "H -0.118 0.368 1.866", "H 1.594 1.488 1.866", "H -0.367 1.200 -1.459", "H -0.487 2.741 -1.691"], "saddle 2": ["O -1.077 0.045 -1.605", "Al 0.078 -0.355 -0.351", "O -0.370 0.847 0.952", "O 1.778 -0.005 -0.592", "N 1.157 -2.151 -2.557", "F -0.216 -1.890 0.342", "O 3.389 0.371 1.503", "O -2.873 1.248 1.524", "O 1.260 1.190 2.948", "O -3.610 0.697 -1.013", "H -1.007 -0.409 -2.455", "H -1.337 0.993 1.226", "H 2.103 -0.601 -1.289", "H 1.954 -2.785 -2.464", "H 0.321 -2.736 -2.483", "H 2.110 0.902 2.518", "H 4.005 1.087 1.286", "H 1.179 -1.802 -3.518", "H 2.847 0.228 0.676", "H -3.262 1.062 0.627", "H -3.241 0.571 2.112", "H 0.229 0.975 1.760", "H 1.108 0.558 3.668", "H -2.681 0.470 -1.296", "H -3.846 1.490 -1.518"], "the products' complex": ["O -1.938 -0.250 0.961", "Al -1.665 -1.193 -0.500", "O -0.650 -2.533 0.033", "O -0.888 -0.148 -1.704", "N 0.492 0.515 2.068", "F -3.124 -1.798 -1.171", "O -1.127 2.497 -1.095", "O 1.389 2.395 0.102", "O 1.755 -1.776 0.919", "O 1.852 0.011 -1.261", "H -2.476 0.549 0.872", "H 0.884 -2.159 0.614", "H -1.039 -0.351 -2.639", "H 1.100 -0.310 1.899", "H -0.477 0.266 1.740", "H 1.983 -0.637 -0.536", "H -1.167 3.006 -1.918", "H 0.490 0.763 3.061", "H -1.079 1.547 -1.379", "H 0.845 1.308 1.490", "H 1.700 1.608 -0.407", "H -0.569 -3.292 -0.560", "H 2.310 -2.525 1.181", "H 0.890 -0.068 -1.472", "H 0.508 2.576 -0.300"]}, "run_times": ["search by a learned potential (OrbMol-v2) plus a model of solvation (25 atoms): 692 s on 32 vCPUs (AMD EPYC).", "convergence of saddles, with the descents to their ends, by B3LYP-D4 in C-PCM water, in PySCF, 3 runs (25 atoms): 327 to 532 s each on 8 vCPUs (AMD EPYC, Intel Xeon).", "relaxation of the lowest candidates by B3LYP-D4 in C-PCM water, in PySCF, 3 runs (25 atoms): 253 to 300 s each on 8 vCPUs (AMD EPYC, Intel Xeon).", "search by a learned potential (OrbMol-v2) plus a model of solvation, 4 runs (15 to 25 atoms): 225 to 1,616 s each on 16 vCPUs (AMD EPYC, Intel Xeon).", "vibrations by B3LYP-D4 in C-PCM water, in PySCF, 5 runs (25 atoms): 532 to 632 s each on 16 vCPUs (AMD EPYC, Intel Xeon).", "def2-TZVPD single points in PySCF, in four functionals in SMD water, and in ωB97M-V also in C-PCM and a vacuum, 11 runs (2 to 25 atoms): 11 to 632 s each on 4 vCPUs (AMD EPYC).", "search by a learned potential (OrbMol-v2) plus a model of solvation, 4 runs (2 to 10 atoms): 11 to 145 s each on 4 vCPUs (AMD EPYC, Intel Xeon).", "relaxation of the lowest candidates by B3LYP-D4 in C-PCM water, in PySCF, 9 runs (2 to 15 atoms): 12 to 165 s each on 4 vCPUs (AMD EPYC, Intel Xeon).", "vibrations by B3LYP-D4 in C-PCM water, in PySCF, 5 runs (2 to 15 atoms): 7 to 311 s each on 4 vCPUs (AMD EPYC)."]}